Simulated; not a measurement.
{"formula": "La2AgIn2", "space_group": "C2/m", "property": "relaxed structure and formation energy", "method": {"name": "r²SCAN", "program": "dft", "known_error": "On alloys and other crystals with few anions or none in our tests, it missed measured formation enthalpies by 0.05 eV per atom and volumes by 1.5% on average. Its competing phases and elements may have used any of our builds. Put on one zero, their energies agreed within 0.13 meV per atom in nine of ten, but about one magnetic run in fifty ended in another state."}, "notes": ["The hull is built from a list of measured and predicted phases of these elements, in the same method. Most of those were relaxed by a learned potential and then loosely by DFT, which in a few left the potential's cell as it was.", "In our tests the cohesive energies of 22 transition metals missed by 0.4 eV per atom on average, and a compound carries its elements' errors in proportion.", "The states at the Fermi level are averaged over about 0.1 eV.", "A label such as La1 counts that element's sites, in the structure's order.", "The formation energy is relative to double hcp La, fcc Ag and tetragonal In.", "Our list of phases has no other structure of this formula, so none was compared."], "caution": "Some of these results are doubtful; see the notes after them.", "values": {"formation_energy_eV_per_atom": -0.556, "energy_above_hull_meV_per_atom": 35, "cohesive_energy_eV_per_atom": 3.66, "band_gap_eV": 0.0, "states_at_fermi_level_per_eV_per_atom": 0.76, "unenhanced_sommerfeld_coefficient_mJ_per_K2_per_mol_of_atoms": 1.78, "density_g_per_cm3": 7.02, "volume_Å3_per_atom": 29.12, "magnetic_order": "none", "dimensions_of_bonding": 3, "is_polar": false, "nearest_neighbours_Å": {"Ag–In": 2.81, "La–In": 3.33, "La–Ag": 3.34}, "neighbours": {"La1": "4 Ag (2 at 3.34, 1 at 3.45 and 1 at 3.54 Å), 7 In at 3.40 to 3.60 Å and 1 La at 3.85 Å", "La2": "6 In (1 at 3.33 and 5 at 3.42 Å), 2 Ag at 3.56 Å and 2 La at 3.74 and 3.85 Å", "Ag": "4 In (2 at 2.81, 1 at 2.89 and 1 at 3.13 Å) and 6 La at 3.34 to 3.56 Å", "In1": "3 Ag (2 at 2.81 and 1 at 3.13 Å), 1 In at 2.89 Å and 6 La at 3.42 to 3.60 Å", "In2": "1 Ag at 2.89 Å, 1 In at 3.00 Å and 7 La (1 at 3.33, 2 at 3.40 and 4 at 3.42 Å)"}, "lowest_mixture_of_other_formulas": [{"formula": "LaAgIn", "space_group": "Imm2", "share_of_atoms": 0.6, "formation_energy_eV_per_atom": -0.546, "structure_is_from": "Alexandria"}, {"formula": "LaIn", "space_group": "I4/mmm", "share_of_atoms": 0.4, "formation_energy_eV_per_atom": -0.66, "structure_is_from": "our own calculations"}], "energy_above_that_mixture_meV_per_atom": 35}, "structure": {"cell": {"a": 11.443, "b": 4.883, "c": 11.726, "beta": 117.27}, "sites": [["La", "4i", 0.0224, 0, 0.3346], ["La", "4i", 0.181, 0, 0.1077], ["Ag", "4i", 0.2743, 0, 0.6551], ["In", "4i", 0.3579, 0, 0.4351], ["In", "4i", 0.4757, 0, 0.1155]], "relaxed_in": "r²SCAN", "before_relaxation": {"source": "a calculated one from the Alexandria database", "space_group": "C2/m", "cell": {"a": 11.571, "b": 5.009, "c": 10.599, "beta": 111.74}, "sites": [["La", "4i", 0.0822, 0, 0.3684], ["La", "4i", 0.1709, 0, 0.068], ["Ag", "4i", 0.238, 0, 0.7035], ["In", "4i", 0.385, 0, 0.3813], ["In", "4i", 0.4949, 0, 0.1436]]}}, "notes_on_the_results": {"notes": ["DFT reaches this structure both by itself and after a learned potential has taken the relaxation's first steps. No distortion of lower symmetry was looked for, except any that an order of spins or orbitals brings, so the crystal may be unstable against one.", "The crystal's relaxation moved far from the starting structure.", "No lower state came from starting with parallel or opposed spins."]}, "run_times": {"relaxation_and_ground_state": ["The learned potential PET-MAD, first guess at the structure, which DFT may not use (10 atoms): 14 s on 4 vCPUs (AMD EPYC).", "r²SCAN single point, 4 runs (10 atoms): from 21 s (120 k-points, light settings) to 86 s (50 k-points, spin-polarised) on 4 vCPUs (Intel Xeon), summing to 3.0 min.", "r²SCAN single point, 9 runs: from 8 s (10 atoms, 120 k-points, spin-polarised, light settings) to 58 s (20 atoms, 72 k-points, spin-polarised, light settings) on 16 vCPUs, summing to 4.0 min.", "r²SCAN relaxation, 4 runs (10 atoms): from 6 s (64 k-points, 5 steps) to 54 s (144 k-points, 17 steps) on 16 vCPUs, summing to 80 s.", "r²SCAN single point with band energies (10 atoms, 192 k-points, bands at 270 k-points): 43 s on 16 vCPUs (Intel Xeon).", "Together these used 1.8 vCPU-hours."]}}